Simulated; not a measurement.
{"formula": "Sr2MgSi2O7", "space_group": "P-42_1m", "property": "relaxed structure and ground state", "method": {"name": "r²SCAN0", "program": "dft", "in_general": "The crystal is relaxed with density functional theory in a plane-wave PAW code, using r²SCAN0, a hybrid of r²SCAN with a quarter of exact exchange, with spin. DFT starts from a learned potential's guess (PET-MAD or PET-OMat) where that lies near the starting structure, and from the starting structure too where the guess goes far. A few collinear magnetic orders are tried wherever a moment survives, and the relaxation keeps the starting symmetry unless such an order lowers it. All this is at 0 K, for perfectly ordered crystals, without zero-point energy, spin–orbit coupling, a Hubbard U or long-range dispersion forces. Here r²SCAN relaxes each crystal first and searches its magnetic orders. r²SCAN0 then relaxes it again on a coarser k-mesh, and its energy is corrected to the usual mesh by the change that r²SCAN shows between the two. In HSE06, where we tested it, that leaves an error of about 2 meV per atom in an insulator, and up to 20 in a metal. Where both functionals give a crystal no moments and a gap of over 0.15 eV, and r²SCAN shows that the coarser mesh displaces its structure, that is corrected in the same way."}, "values": {"volume_Å3_per_atom": 13.63, "density_g_per_cm3": 3.73, "formation_energy_eV_per_atom": -3.293, "band_gap_eV": 7.49, "least_direct_gap_eV": 7.79, "magnetic_order": "none"}, "structure": {"cell": {"a": 7.976, "c": 5.141}, "sites": [["Sr", "4e", 0.1654, 0.6654, 0.4922], ["Mg", "2a", 0, 0, 0], ["Si", "4e", 0.3614, 0.8614, 0.0558], ["O", "2c", 0, 0.5, 0.8382], ["O", "4e", 0.3601, 0.8601, 0.7458], ["O", "8f", 0.0795, 0.1901, 0.8031]], "relaxed_in": "r²SCAN0", "starting_structure": "a measured one from the Crystallography Open Database", "before_relaxation": {"space_group": "P-42_1m", "cell": {"a": 8.011, "c": 5.164}, "sites": [["Sr", "4e", 0.1659, 0.6659, 0.4926], ["Mg", "2a", 0, 0, 0], ["Si", "4e", 0.3647, 0.8647, 0.0542], ["O", "2c", 0, 0.5, 0.842], ["O", "4e", 0.3616, 0.8616, 0.7494], ["O", "8f", 0.0788, 0.1947, 0.8111]]}}, "measured": ["Measured at 293 K: a = 8.011 Å and c = 5.164 Å (Endo et al., Inorganic Chemistry, 2010; COD 4317123). The relaxed volume is 1.3% smaller. In the measured cell, the relaxed fractional coordinates put every atom within 0.06 Å of its measured place."], "notes_on_the_results": {"notes": ["Relaxed Sr₂MgSi₂O₇: space group P-42_1m, 24 atoms in the primitive cell, 13.63 Å³ per atom, 3.73 g/cm³", "Neighbours: Sr has 8 O at 2.55 to 2.77 Å. Mg has 4 O at 1.93 Å [MgO₄ tetrahedron, angles 106 to 117°]. Si has 4 O (1 at 1.59, 2 at 1.62 and 1 at 1.66 Å) [SiO₄ tetrahedron, angles 103 to 116°]. O1 has 2 Si at 1.66 Å (142° apart) and 2 Sr at 2.58 Å. O2 has 1 Si at 1.59 Å and 3 Sr (1 at 2.55 and 2 at 2.73 Å). O3 has 1 Si at 1.62 Å, 1 Mg at 1.93 Å and 2 Sr at 2.55 and 2.77 Å. The shortest Mg–Si distance is 3.10 Å, Si–Si 3.13 Å, Sr–Si 3.15 Å, Sr–Sr 3.73 Å and Sr–Mg 3.91 Å.", "Formation energy: −3.293 eV per atom, from fcc Sr (space group Fm-3m, ferromagnetic in the lowest state that our search found in r²SCAN0, unlike the real metal), hcp Mg (space group P6_3/mmc), Si (space group Fd-3m) and O₂ molecules.", "Magnetism: no moments.", "r²SCAN had relaxed the crystal to 13.81 Å³ per atom.", "Band gap (r²SCAN0): 7.49 eV, indirect, from Z to Γ. The least direct gap is 7.79 eV, at Γ. On this structure r²SCAN's gap is 5.34 eV, and its least direct gap is 5.62 eV."]}, "run_times": {"this_calculation": ["r²SCAN single point, 4 runs (24 atoms): from 6 s (8 k-points) to 31 s (175 k-points) on 4 vCPUs, summing to 74 s.", "r²SCAN relaxation (24 atoms, 24 k-points, 4 steps): 18 s on 4 vCPUs (AMD EPYC).", "r²SCAN0 relaxation (24 atoms, 8 k-points, 6 steps): 52 s on 16 vCPUs (AMD EPYC).", "r²SCAN single point with band energies, 2 runs (24 atoms, 24 k-points): 18 s (bands at 13 k-points) and 48 s (bands at 38 k-points) on 4 vCPUs.", "r²SCAN0 single point (24 atoms, 16 k-points): 20 s on 16 vCPUs (AMD EPYC).", "Together these used 30 vCPU-minutes."]}}